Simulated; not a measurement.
{"formula": "Tl4Sc3NpSe8", "space_group": "R-3m", "property": "refractive index and optical absorption", "method": {"name": "r²SCAN+rVV10 by independent particles, moved to HSE06's gap, without excitons, local fields, phonons or spin–orbit coupling", "program": "dft", "known_error": "We have no test on magnets, and in our tests on 54 other crystals with direct gaps over 1.2 eV, it missed the refractive index measured below the gap by 3% on average."}, "notes": ["In a magnet one shift for all transitions is crude, and those within an ion's own shell, which colour many such crystals, are missing. With Tl and Np, spin–orbit coupling could lower the edge by anything from almost nothing to about 1.2 eV, and no value from this spectrum is corrected for that. If p, d or f levels of Tl and Np form a band edge, spin–orbit coupling mixes them, which can brighten a weak or forbidden transition, though not one that parity forbids, and can shrink the spread between polarisations. r²SCAN+rVV10 misplaces the f levels of Np, so the transitions from or to them are unreliable.", "Spin–orbit coupling, which is left out, splits a partly filled f shell, and may change the gap and this spectrum markedly.", "The onsets share the error of HSE06's gap. We have no test on such magnets, and in our tests on four magnetic dioxides of actinides HSE06 missed the measured gap by 0.3 eV on average.", "The remaining notes are on the crystal's structure and ground state.", "A partly filled 5f shell has several states in r²SCAN, and a calculation can end in one that is up to 0.1 eV per atom above the lowest, with another gap and another ranking of the magnetic orders.", "The ground state's moments on neptunium are the spins alone, without the orbital moments that spin–orbit coupling brings. The real moments on neptunium, and their order, may be quite different, or they may vanish.", "r²SCAN puts the filled 5f levels of neptunium too high and the empty ones too low, so the real gap may be much wider than r²SCAN's.", "r²SCAN+rVV10 can choose the wrong magnetic order, or give one to a crystal that really has none."], "caution": "Some of these results are doubtful; see the notes after them.", "structure": {"cell": {"a": 8.037, "c": 22.955}, "sites": [["Tl", "3a", 0, 0, 0], ["Tl", "9e", 0.5, 0, 0], ["Sc", "9d", 0.5, 0, 0.5], ["Np", "3b", 0, 0, 0.5], ["Se", "6c", 0, 0, 0.2315], ["Se", "18h", 0.1585, 0.8415, 0.0998]], "relaxed_in": "r²SCAN+rVV10", "starting_structure": "a calculated one from the Alexandria database"}, "values": {"refractive_index_at_long_wavelengths": 3.01, "electronic_permittivity": 9.04, "refractive_index_at_589_nm": 2.97, "refractive_index_at_589_nm_by_polarisation": {"across c": 2.74, "along c": 3.42}, "birefringence_at_long_wavelengths": 0.032, "birefringence_at_589_nm": 0.679, "abbe_number": null, "onset_of_direct_absorption_at_1_per_μm_eV": 1.22, "onset_above_band_gap_eV": 0.04, "onset_of_direct_absorption_at_10_per_μm_eV": 1.8, "direct_absorption_at_589_nm_per_μm": 7.3, "efficiency_of_an_ideal_solar_cell_0.5_μm_thick_by_direct_absorption_percent": 31.2}, "ground_state": {"method": "r²SCAN+rVV10", "program": "dft", "energy_above_hull_meV_per_atom": 15, "magnetic_order": "antiferromagnetic", "kind_of_order_is_decided_in_this_method": false}, "notes_on_the_results": {"notes": ["Every transition is moved up by 0.40 eV, which makes the least direct gap 1.19 eV, as in HSE06. That is also its band gap. The calculated cell, of 32 atoms, is nearly 8 copies of a smaller one, whose bands it folds together, so the least direct gap here may be an indirect gap of that smaller cell.", "The transition across r²SCAN+rVV10's least direct gap is weak: its Kane energy 2|p|²/m is 0.12 eV, as a mean over polarisations (0.18 across c and 0.00 along c). Several states lie at each end, and the Kane energy is summed over those at one end. The first transition at that point whose mean Kane energy is 1 eV or more lies 1.52 eV higher.", "Some polarisation reaches 1 per μm at 1.21 eV, and at 1.83 eV all of them do, a spread of 0.63 eV. By axis, it is first reached at 1.21 eV across c and 1.83 eV along c.", "Up to 8 eV, the mean ε₂, smoothed by 0.1 eV, has peaks of 3.8 at 1.9 eV and 15 at 4.6 eV.", "Light of 589 nm lies above the direct gap, so the index there is the real part of a complex one, which we haven't tested and which can change fast with the wavelength. The mean index rises by 0.0175 from 656 to 486 nm, for an Abbe number of 113.2, which doesn't count, since the crystal absorbs at or near those wavelengths.", "Sunlight (AM1.5G) offers 40.6 mA/cm² above the band gap of 1.19 eV, of which a film 500 nm thick on a mirror, with no reflection at its front, absorbs 38.0. With only the radiative loss of a perfect absorber with that gap, a film's efficiency would be 31.2%.", "The remaining notes are on the crystal's structure and ground state.", "The magnetic order is undecided, since the states that were compared may fill their orbitals differently."]}, "run_times": {"this_property": ["HSE06 single point with band energies, 2 runs (32 atoms, 4 k-points, bands at 2 k-points, spin-polarised): 5.7 to 11 min each on 32 vCPUs (Intel Xeon).", "PBEsol+U single point, 2 runs (32 atoms, 4 k-points, spin-polarised): 38 to 72 s each on 4 vCPUs (Intel Xeon).", "PBEsol+U search for the lowest filling of the orbitals (32 atoms, 4 k-points, spin-polarised, light settings): 2.0 min on 4 vCPUs (Intel Xeon).", "r²SCAN+rVV10 single point with independent-particle optics, 2 runs (32 atoms, 50 k-points, spin-polarised): 3.1 min (1 k-point for the optics, 103 empty bands) and 53 min (207 empty bands, k·p interpolation between the k-points) on 16 vCPUs (Intel Xeon).", "Together these used 24 vCPU-hours."]}}